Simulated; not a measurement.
{"formula": "AgZnInTe3", "space_group": "Cm", "property": "surface energy and band edges", "of": {"face": "(0 1 0)", "termination": "AgZnInTe3, with AgZnInTe3 at 2.22 Å beneath it as cut"}, "method": {"name": "r²SCAN+rVV10 on a slab, with HSE06 for the band edges that are marked so", "program": "dft", "known_error": "In our tests on ten faces, ionisation energies were on average 0.4 eV off in HSE06 and 0.8 in r²SCAN, and up to 1.1 and 1.7 too low (MgO), and seven faces' affinities 0.3 and 0.4 eV off on average, and up to 0.9 and 1.2; the surface energy is untested."}, "notes": ["The cut breaks 2.3 Ag–Te (2.75 Å), 2.3 In–Te (2.83 Å) and 2.3 Zn–Te (2.66 Å) bonds per nm², for the two new faces together.", "The slab is bare and stoichiometric. A learned potential (PET-OMat) chose its cut and starting positions, from which r²SCAN+rVV10 relaxed it, with its middle held. A reconstruction may have been missed.", "The remaining notes are on the crystal's structure and ground state.", "r²SCAN+rVV10 puts Cu's and Ag's filled d levels too high, so such a compound's gap is typically 0.6 to 1.1 eV too narrow, and can close.", "With spin–orbit coupling a gap in r²SCAN+rVV10 is usually too narrow, so it needn't be nearer the real one than the gap without."], "caution": "Some of these results are doubtful; see the notes after them.", "values": {"surface_energy_J_per_m2": 0.38, "ionisation_energy_eV": 4.95, "electron_affinity_eV": 4.38, "ionisation_energy_hse06_eV": 5.21, "electron_affinity_hse06_eV": 4.19, "gap_at_face_eV": 0.57, "tensile_surface_stress_averaged_over_directions_N_per_m": 0.4, "outer_atoms_move_out_from_slab_middle_A": {"Ag": -0.6, "Zn": -0.65, "In": -0.59, "Te": {"least": 0.09, "greatest": 0.47}}}, "structure": {"cell": {"a": 14.823, "b": 4.45, "c": 6.367, "beta": 115.52}, "sites": [["Ag", "2a", 0, 0, 0], ["Zn", "2a", 0.3389, 0, 0.3382], ["In", "2a", 0.6688, 0, 0.6552], ["Te", "2a", 0.1746, 0, 0.9364], ["Te", "2a", 0.4945, 0, 0.2489], ["Te", "2a", 0.8377, 0, 0.5656]], "relaxed_in": "r²SCAN+rVV10", "starting_structure": "a calculated one, made by putting other elements into a structure from the Materials Project or the Crystallography Open Database and relaxing it with the learned potential PET-OMat", "slab": {"atoms": 48, "thickness_A": 17.8, "surface_cell": {"a": 6.37, "b": 13.38, "gamma": 90.1}}}, "ground_state": {"method": "r²SCAN+rVV10", "program": "dft", "energy_above_hull_meV_per_atom": 14, "magnetic_order": "none"}, "notes_on_the_results": {"notes": ["Those differ slightly, which adds to the error of any difference between the runs, and can by itself fail a check.", "The values leave out spin–orbit coupling, which takes the crystal's gap from 0.57 to 0.45 eV, and can move both band edges."]}, "run_times": {"this_property": ["The learned potential PET-OMat, first guess at the structure, which DFT may not use (6 atoms): 8 s on 4 vCPUs (Intel Xeon).", "The learned potential PET-OMat, screening and relaxations of candidate slabs, 5 runs (at most 128 atoms): from 35 s (1 face) to 3.0 min (15 faces) on 16 vCPUs, summing to 5.8 min.", "r²SCAN+rVV10 relaxation in a fixed cell (30 atoms, 8 k-points, cell with vacuum, 6 steps): 2.4 min on 4 vCPUs (Intel Xeon 6975P-C).", "r²SCAN+rVV10 relaxation in a fixed cell (48 atoms, 8 k-points, cell with vacuum, 6 steps): 66 s on 16 vCPUs (AMD EPYC).", "r²SCAN+rVV10 single point, 4 runs: from 13 s (6 atoms, 240 k-points) to 70 s (48 atoms, 15 k-points, cell with vacuum) on 16 vCPUs, summing to 2.6 min.", "r²SCAN+rVV10 single point, 9 runs: from 28 s (6 atoms, 168 k-points) to 5.5 min (6 atoms, 1,092 k-points) on 4 vCPUs, summing to 16 min.", "r²SCAN+rVV10 single point, 5 runs: from 4 s (18 atoms, 117 k-points, cell with vacuum) to 11 s (48 atoms, 49 k-points, cell with vacuum) on one H100 GPU, summing to 32 s.", "r²SCAN+rVV10 single point with band energies, 2 runs (48 atoms, bands at 17 k-points, cell with vacuum): 1.9 min (12 k-points) and 2.2 min (15 k-points) on 16 vCPUs (AMD EPYC).", "HSE06 single point with band energies (6 atoms, 72 k-points, bands at 1 k-point): 19 s on 16 vCPUs (AMD EPYC).", "HSE06 single point, 2 runs: 37 s (6 atoms, 72 k-points) and 16 min (30 atoms, 6 k-points, cell with vacuum) on 16 vCPUs (AMD EPYC).", "r²SCAN+rVV10 single point with band energies, 2 runs (6 atoms, bands at 1 k-point): 8 s (72 k-points) and 13 s (135 k-points) on 4 vCPUs.", "r²SCAN+rVV10 single point, 12 runs: from 13 s (12 atoms, 96 k-points) to 4.0 min (48 atoms, 49 k-points, cell with vacuum) on 16 vCPUs (AMD EPYC), summing to 16 min.", "r²SCAN+rVV10 single point (6 atoms, 168 k-points): 27 s on 4 vCPUs (AMD EPYC).", "r²SCAN+rVV10 relaxation in a fixed cell, 2 runs (9 k-points, cell with vacuum, 6 steps): 52 s (30 atoms) and 2.0 min (48 atoms) on 16 vCPUs (AMD EPYC).", "HSE06 single point (30 atoms, 6 k-points, cell with vacuum): 2.5 min on 16 vCPUs (AMD EPYC).", "Together these used 15 vCPU-hours and 32 s of an H100.", "These runs were for 8 cuts of its faces together."]}}